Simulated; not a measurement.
{"material": "monolayer WS₂ on Cd(0001)", "family": "contacts to monolayer semiconductors", "design": {"channel": "WS2", "contact": "Cd", "face": null}, "system": "monolayer WS₂ on Cd(0001)", "channel": "WS₂", "contact": "Cd", "contact_structure": "hcp", "contact_face": "(0001)", "method": "One unstrained sheet on a slab of the contact, relaxed in r²SCAN+rVV10 by our DFT code, with 0.1 eV of Gaussian smearing, from a structure that the learned potential PET-MAD had chosen and relaxed. The Fermi level and the electrostatic potential are from r²SCAN+rVV10 single points in our DFT code. The work of separation is from r²SCAN+rVV10 single points on the whole and its two parts, in our DFT code. The free sheet's HSE06 band edges, from our DFT code, with corrections for spin–orbit coupling and the k-mesh from r²SCAN+rVV10 in VASP 6.6.1 (our patched build), are placed by the electrostatic potential at the sheet's innermost atoms. The values are the cells' weighted mean. The sheet can shift the work function even of this contact's underside, so that is taken from a single point on each bare slab, with the contact's atoms left in place, in r²SCAN+rVV10 in our DFT code. The change in the vacuum level is counted from that bare underside too, so it includes any change that the sheet makes by moving the contact's top atoms.", "check_against_measurements": {"summary": "Against published spectra of 18 monolayers on clean conductors (such as those of Bruix et al.), hole barriers were 0.20 eV off (root mean square, and 0.64 at worst), and the change from one channel to another 0.13 eV off, while three monolayer transistors' electron barriers (Xing et al. and Liu et al.) were 0.16 to 0.63 eV under the calculated ones. The change from one contact to another is much less sure: in those spectra it was 0.23 eV off, no better than predicting no change (0.20), and in devices, mostly of thicker flakes that were calculated as one sheet, it was 0.34 eV off against 0.42, a gain that rests on one laboratory's series, with only 5 of 14 large calculated changes measured at half their size or more. One more measured contact gave no result, as its relaxation didn't settle. A later comparison, with one spectrum each of MoSSe, WSSe, PtTe₂, phosphorene, arsenene and PbI₂ (such as that of Sakano et al.), was worse: their hole barriers were 0.38 eV off (0.73 for phosphorene), and a change of channel 0.41 eV, against 0.73 for predicting none. Beyond those, only the dichalcogenides of Mo and W, PtSe₂, InSe and GaSe were compared. The other properties, the metallic compounds and most of the other contacts weren't.", "properties": {"electron barrier": {"bar": "missed, with an error of 0.23 eV in a change of contact in spectra, against 0.20 for predicting no change, though it met the bar in devices and, over all the spectra, for a change of channel", "least_change_taken_as_resolved": "0.45 eV"}, "hole barrier": {"bar": "missed, with an error of 0.23 eV in a change of contact in spectra, against 0.20 for predicting no change, though it met the bar in devices and, over all the spectra, for a change of channel", "least_change_taken_as_resolved": "0.45 eV"}}, "failed": {"a barrier's change between two contacts, against spectra": "an error in a change of 0.23 eV, against a bar of 0.40 and 0.20 for predicting no change, though it beat that against devices"}}, "limits": "This is an ideal, clean and static contact to an undoped sheet, unlike a metal that is evaporated straight onto one. The free sheet's edges are moved rigidly, which leaves out the contact's screening of the gap and the mixing of their states. Barriers read from transistors can be far lower. Only pure Fe, Co and Ni have spin, and no charge density wave is looked for, though a contact's free top layer can relax into one. A thin slab's work function and the change in its vacuum level swing with its thickness, and the sheet can settle differently on each slab. Here the two slabs' changes are 0.11 eV apart (2.9% of the work function).", "definitions": "The electron barrier is the sheet's conduction edge less the Fermi level, and the hole barrier the Fermi level less its valence edge. The spacing is between the two facing planes of atoms. The work of separation parts the two without letting either relax.", "free_sheet": {"structure": "2H", "lattice_A": [3.17, 3.17], "ionisation_energy_eV": 5.89, "electron_affinity_eV": 3.823}, "values": {"electron_barrier_eV": 0.307, "hole_barrier_eV": 1.759, "work_function_of_slab_underside_eV": 3.843, "vacuum_level_change_on_adding_sheet_eV": 0.319, "rigid_work_of_separation_J_per_m2": 0.451, "spacing_between_outer_planes_A": 3.223}, "cells": [{"contact_thickness": "4 planes", "contact_strains": [-0.0131, -0.0131], "area_A2": 139.2, "weight": 0.5, "values": {"electron_barrier_eV": 0.331, "hole_barrier_eV": 1.735, "work_function_of_slab_underside_eV": 3.81, "vacuum_level_change_on_adding_sheet_eV": 0.375, "rigid_work_of_separation_J_per_m2": 0.451, "spacing_between_outer_planes_A": 3.249}, "largest_force_eV_per_A": 0.011, "structure_from_learned_potential": {"cell_A": [[12.678, 0.0, 0.0], [-6.339, 10.98, 0.0], [0.0, 0.0, 29.257]], "symbols": ["W", "S", "S", "W", "S", "S", "W", "S", "S", "W", "S", "S", "W", "S", "S", "W", "S", "S", "W", "S", "S", "W", "S", "S", "W", "S", "S", "W", "S", "S", "W", "S", "S", "W", "S", "S", "W", "S", "S", "W", "S", "S", "W", "S", "S", "W", "S", "S", "Cd", "Cd", "Cd", "Cd", "Cd", "Cd", "Cd", "Cd", "Cd", "Cd", "Cd", "Cd", "Cd", "Cd", "Cd", "Cd", "Cd", "Cd", "Cd", "Cd", "Cd", "Cd", "Cd", "Cd", "Cd", "Cd", "Cd", "Cd", "Cd", "Cd", "Cd", "Cd", "Cd", "Cd", "Cd", "Cd", "Cd", "Cd", "Cd", "Cd", "Cd", "Cd", "Cd", "Cd", "Cd", "Cd", "Cd", "Cd", "Cd", "Cd", "Cd", "Cd", "Cd", "Cd", "Cd", "Cd", "Cd", "Cd", "Cd", "Cd", "Cd", "Cd", "Cd", "Cd", "Cd", "Cd", "Cd", "Cd", "Cd", "Cd", "Cd", "Cd", "Cd", "Cd", "Cd", "Cd"], "positions_A": [[4.374, 7.084, 20.688], [4.373, 8.918, 22.253], [4.369, 8.92, 19.131], [2.786, 9.835, 20.69], [2.789, 11.665, 22.256], [2.792, 11.665, 19.127], [1.204, 12.578, 20.688], [1.207, 14.408, 22.256], [1.206, 14.405, 19.128], [-0.374, 15.325, 20.69], [-0.381, 17.154, 22.257], [-0.378, 17.15, 19.128], [7.541, 7.091, 20.689], [7.545, 8.921, 22.254], [7.54, 8.916, 19.126], [5.961, 9.833, 20.688], [5.96, 11.663, 22.254], [5.966, 11.659, 19.128], [4.374, 12.578, 20.688], [4.372, 14.407, 22.256], [4.374, 14.406, 19.128], [2.79, 15.322, 20.687], [2.789, 17.153, 22.254], [2.789, 17.16, 19.129], [10.713, 7.089, 20.688], [10.711, 8.919, 22.254], [10.721, 8.915, 19.127], [9.128, 9.833, 20.684], [9.13, 11.661, 22.254], [9.129, 11.667, 19.125], [7.547, 12.58, 20.689], [7.545, 14.408, 22.257], [7.543, 14.409, 19.128], [5.958, 15.317, 20.69], [5.96, 17.152, 22.253], [5.957, 17.144, 19.132], [13.886, 7.088, 20.687], [13.883, 8.916, 22.257], [13.885, 8.918, 19.128], [12.299, 9.83, 20.69], [12.298, 11.663, 22.255], [12.295, 11.658, 19.128], [10.714, 12.574, 20.687], [10.714, 14.408, 22.252], [10.721, 14.41, 19.134], [9.126, 15.326, 20.687], [9.128, 17.153, 22.255], [9.13, 17.152, 19.126], [-3.66, 9.822, 15.701], [-3.335, 6.915, 16.092], [-1.007, 8.68, 16.006], [1.348, 10.398, 15.708], [-0.642, 5.79, 16.166], [1.675, 7.52, 15.833], [4.023, 9.234, 16.151], [-0.324, 2.895, 15.696], [2.009, 4.616, 15.869], [4.347, 6.355, 15.847], [6.693, 8.1, 15.887], [0.002, 0.019, 16.066], [2.349, 1.723, 15.948], [4.669, 3.476, 16.235], [7.006, 5.202, 15.725], [5.033, 0.591, 15.977], [7.346, 2.333, 15.936], [9.704, 4.045, 15.903], [10.003, 1.145, 15.991], [-2.002, 10.016, 12.9], [-1.668, 7.127, 12.9], [0.667, 8.861, 12.9], [3.003, 10.594, 12.9], [1.001, 5.971, 12.9], [3.336, 7.705, 12.9], [5.672, 9.439, 12.9], [1.334, 3.082, 12.9], [3.67, 4.816, 12.9], [6.006, 6.549, 12.9], [-4.337, 8.283, 12.9], [1.668, 0.193, 12.9], [4.004, 1.926, 12.9], [6.339, 3.66, 12.9], [8.675, 5.394, 12.9], [6.673, 0.77, 12.9], [9.008, 2.504, 12.9], [-1.334, 4.238, 12.9], [11.677, 1.348, 12.9], [-3.67, 9.824, 9.958], [-3.336, 6.934, 9.958], [-1.001, 8.668, 9.958], [1.334, 10.402, 9.958], [-0.667, 5.779, 9.958], [1.668, 7.512, 9.958], [4.004, 9.246, 9.958], [-0.334, 2.889, 9.958], [2.002, 4.623, 9.958], [4.337, 6.357, 9.958], [6.673, 8.09, 9.958], [0.0, 0.0, 9.958], [2.336, 1.734, 9.958], [4.671, 3.467, 9.958], [7.006, 5.201, 9.958], [5.004, 0.578, 9.958], [7.34, 2.312, 9.958], [9.676, 4.045, 9.958], [10.009, 1.156, 9.958], [-2.002, 10.016, 7.0], [-1.668, 7.127, 7.0], [0.667, 8.861, 7.0], [3.003, 10.594, 7.0], [1.001, 5.971, 7.0], [3.336, 7.705, 7.0], [5.672, 9.439, 7.0], [1.334, 3.082, 7.0], [3.67, 4.816, 7.0], [6.006, 6.549, 7.0], [-4.337, 8.283, 7.0], [1.668, 0.193, 7.0], [4.004, 1.926, 7.0], [6.339, 3.66, 7.0], [8.675, 5.394, 7.0], [6.673, 0.77, 7.0], [9.008, 2.504, 7.0], [-1.334, 4.238, 7.0], [11.677, 1.348, 7.0]]}, "structure_after_dft": {"cell_A": [[12.678, 0.0, 0.0], [-6.339, 10.98, 0.0], [0.0, 0.0, 29.257]], "symbols": ["W", "S", "S", "W", "S", "S", "W", "S", "S", "W", "S", "S", "W", "S", "S", "W", "S", "S", "W", "S", "S", "W", "S", "S", "W", "S", "S", "W", "S", "S", "W", "S", "S", "W", "S", "S", "W", "S", "S", "W", "S", "S", "W", "S", "S", "W", "S", "S", "Cd", "Cd", "Cd", "Cd", "Cd", "Cd", "Cd", "Cd", "Cd", "Cd", "Cd", "Cd", "Cd", "Cd", "Cd", "Cd", "Cd", "Cd", "Cd", "Cd", "Cd", "Cd", "Cd", "Cd", "Cd", "Cd", "Cd", "Cd", "Cd", "Cd", "Cd", "Cd", "Cd", "Cd", "Cd", "Cd", "Cd", "Cd", "Cd", "Cd", "Cd", "Cd", "Cd", "Cd", "Cd", "Cd", "Cd", "Cd", "Cd", "Cd", "Cd", "Cd", "Cd", "Cd", "Cd", "Cd", "Cd", "Cd", "Cd", "Cd", "Cd", "Cd", "Cd", "Cd", "Cd", "Cd", "Cd", "Cd", "Cd", "Cd", "Cd", "Cd", "Cd", "Cd", "Cd", "Cd"], "positions_A": [[4.378, 7.09, 20.6], [4.377, 8.92, 22.165], [4.375, 8.924, 19.036], [2.792, 9.837, 20.603], [2.793, 11.667, 22.166], [2.794, 11.667, 19.035], [1.208, 12.581, 20.601], [1.21, 14.411, 22.165], [1.208, 14.41, 19.034], [-0.374, 15.326, 20.602], [-0.377, 17.156, 22.166], [-0.374, 17.155, 19.033], [7.547, 7.092, 20.603], [7.548, 8.922, 22.166], [7.544, 8.919, 19.034], [5.963, 9.835, 20.603], [5.963, 11.665, 22.166], [5.966, 11.663, 19.036], [4.379, 12.581, 20.602], [4.377, 14.41, 22.166], [4.378, 14.41, 19.034], [2.793, 15.326, 20.601], [2.793, 17.156, 22.166], [2.793, 17.161, 19.035], [10.717, 7.092, 20.603], [10.716, 8.922, 22.166], [10.722, 8.92, 19.034], [9.132, 9.836, 20.6], [9.132, 11.665, 22.165], [9.132, 11.669, 19.034], [7.548, 12.581, 20.602], [7.548, 14.411, 22.166], [7.546, 14.411, 19.034], [5.962, 15.324, 20.603], [5.964, 17.155, 22.165], [5.96, 17.152, 19.036], [13.887, 7.091, 20.6], [13.887, 8.92, 22.167], [13.887, 8.924, 19.034], [12.302, 9.836, 20.603], [12.302, 11.666, 22.166], [12.298, 11.664, 19.035], [10.716, 12.58, 20.602], [10.717, 14.412, 22.165], [10.72, 14.411, 19.036], [9.132, 15.327, 20.601], [9.132, 17.156, 22.164], [9.132, 17.156, 19.032], [-3.671, 9.823, 15.696], [-3.341, 6.931, 15.848], [-1.005, 8.667, 15.801], [1.336, 10.399, 15.744], [-0.664, 5.783, 15.902], [1.67, 7.514, 15.711], [4.008, 9.24, 15.899], [-0.333, 2.89, 15.734], [1.998, 4.622, 15.742], [4.337, 6.352, 15.728], [6.673, 8.094, 15.753], [0.0, 0.006, 15.843], [2.34, 1.731, 15.77], [4.667, 3.466, 15.927], [7.005, 5.202, 15.75], [5.011, 0.575, 15.807], [7.339, 2.317, 15.749], [9.682, 4.044, 15.735], [10.005, 1.152, 15.78], [-2.002, 10.016, 12.884], [-1.668, 7.127, 12.884], [0.667, 8.861, 12.884], [3.003, 10.594, 12.884], [1.001, 5.971, 12.884], [3.336, 7.705, 12.884], [5.672, 9.439, 12.884], [1.334, 3.082, 12.884], [3.67, 4.816, 12.884], [6.006, 6.549, 12.884], [-4.337, 8.283, 12.884], [1.668, 0.193, 12.884], [4.004, 1.926, 12.884], [6.339, 3.66, 12.884], [8.675, 5.394, 12.884], [6.673, 0.77, 12.884], [9.008, 2.504, 12.884], [-1.334, 4.238, 12.884], [11.677, 1.348, 12.884], [-3.67, 9.824, 10.105], [-3.336, 6.934, 10.105], [-1.001, 8.668, 10.105], [1.334, 10.402, 10.105], [-0.667, 5.779, 10.105], [1.668, 7.512, 10.105], [4.004, 9.246, 10.105], [-0.334, 2.889, 10.105], [2.002, 4.623, 10.105], [4.337, 6.357, 10.105], [6.673, 8.09, 10.105], [0.0, 0.0, 10.105], [2.336, 1.734, 10.105], [4.671, 3.467, 10.105], [7.006, 5.201, 10.105], [5.004, 0.578, 10.105], [7.34, 2.312, 10.105], [9.676, 4.045, 10.105], [10.009, 1.156, 10.105], [-2.002, 10.016, 7.252], [-1.668, 7.127, 7.252], [0.667, 8.861, 7.252], [3.003, 10.594, 7.252], [1.001, 5.971, 7.252], [3.336, 7.705, 7.252], [5.672, 9.439, 7.252], [1.334, 3.082, 7.252], [3.67, 4.816, 7.252], [6.006, 6.549, 7.252], [-4.337, 8.283, 7.252], [1.668, 0.193, 7.252], [4.004, 1.926, 7.252], [6.339, 3.66, 7.252], [8.675, 5.394, 7.252], [6.673, 0.77, 7.252], [9.008, 2.504, 7.252], [-1.334, 4.238, 7.252], [11.677, 1.348, 7.252]]}}, {"contact_thickness": "5 planes", "contact_strains": [-0.0131, -0.0131], "area_A2": 139.2, "weight": 0.5, "values": {"electron_barrier_eV": 0.283, "hole_barrier_eV": 1.784, "work_function_of_slab_underside_eV": 3.876, "vacuum_level_change_on_adding_sheet_eV": 0.263, "rigid_work_of_separation_J_per_m2": 0.451, "spacing_between_outer_planes_A": 3.198}, "largest_force_eV_per_A": 0.006, "structure_from_learned_potential": {"cell_A": [[12.678, 0.0, 0.0], [-6.339, 10.98, 0.0], [0.0, 0.0, 32.242]], "symbols": ["W", "S", "S", "W", "S", "S", "W", "S", "S", "W", "S", "S", "W", "S", "S", "W", "S", "S", "W", "S", "S", "W", "S", "S", "W", "S", "S", "W", "S", "S", "W", "S", "S", "W", "S", "S", "W", "S", "S", "W", "S", "S", "W", "S", "S", "W", "S", "S", "Cd", "Cd", "Cd", "Cd", "Cd", "Cd", "Cd", "Cd", "Cd", "Cd", "Cd", "Cd", "Cd", "Cd", "Cd", "Cd", "Cd", "Cd", "Cd", "Cd", "Cd", "Cd", "Cd", "Cd", "Cd", "Cd", "Cd", "Cd", "Cd", "Cd", "Cd", "Cd", "Cd", "Cd", "Cd", "Cd", "Cd", "Cd", "Cd", "Cd", "Cd", "Cd", "Cd", "Cd", "Cd", "Cd", "Cd", "Cd", "Cd", "Cd", "Cd", "Cd", "Cd", "Cd", "Cd", "Cd", "Cd", "Cd", "Cd", "Cd", "Cd", "Cd", "Cd", "Cd", "Cd", "Cd", "Cd", "Cd", "Cd", "Cd", "Cd", "Cd", "Cd", "Cd", "Cd", "Cd", "Cd", "Cd", "Cd", "Cd", "Cd", "Cd", "Cd", "Cd", "Cd", "Cd", "Cd", "Cd", "Cd", "Cd", "Cd", "Cd", "Cd", "Cd", "Cd"], "positions_A": [[4.369, 7.086, 23.672], [4.369, 8.92, 25.238], [4.364, 8.923, 22.116], [2.782, 9.837, 23.675], [2.784, 11.667, 25.241], [2.788, 11.666, 22.112], [1.199, 12.58, 23.672], [1.202, 14.41, 25.24], [1.202, 14.406, 22.111], [-0.379, 15.326, 23.674], [-0.385, 17.156, 25.241], [-0.383, 17.152, 22.112], [7.536, 7.092, 23.672], [7.541, 8.922, 25.239], [7.535, 8.918, 22.11], [5.956, 9.835, 23.672], [5.955, 11.665, 25.239], [5.961, 11.66, 22.113], [4.37, 12.58, 23.673], [4.368, 14.409, 25.241], [4.369, 14.407, 22.112], [2.786, 15.324, 23.671], [2.784, 17.155, 25.237], [2.785, 17.162, 22.112], [10.708, 7.091, 23.671], [10.707, 8.92, 25.238], [10.716, 8.917, 22.111], [9.123, 9.835, 23.668], [9.125, 11.663, 25.238], [9.124, 11.669, 22.109], [7.542, 12.582, 23.673], [7.54, 14.41, 25.241], [7.538, 14.411, 22.112], [5.953, 15.32, 23.675], [5.955, 17.154, 25.237], [5.953, 17.146, 22.115], [13.881, 7.09, 23.671], [13.878, 8.918, 25.242], [13.881, 8.92, 22.113], [12.295, 9.832, 23.675], [12.293, 11.665, 25.24], [12.29, 11.66, 22.112], [10.709, 12.577, 23.671], [10.709, 14.41, 25.236], [10.716, 14.411, 22.117], [9.121, 15.327, 23.671], [9.124, 17.154, 25.239], [9.126, 17.154, 22.11], [-3.662, 9.823, 18.713], [-3.334, 6.914, 19.074], [-1.008, 8.681, 18.998], [1.347, 10.398, 18.72], [-0.644, 5.793, 19.137], [1.676, 7.521, 18.835], [4.023, 9.234, 19.129], [-0.324, 2.897, 18.71], [2.008, 4.618, 18.867], [4.348, 6.355, 18.853], [6.695, 8.098, 18.898], [-0.0, 0.019, 19.048], [2.347, 1.723, 18.944], [4.667, 3.474, 19.198], [7.006, 5.201, 18.738], [5.032, 0.591, 18.969], [7.347, 2.332, 18.934], [9.705, 4.043, 18.899], [10.002, 1.144, 18.978], [-2.002, 10.016, 15.901], [-1.668, 7.127, 15.901], [0.667, 8.861, 15.901], [3.003, 10.594, 15.901], [1.001, 5.971, 15.901], [3.336, 7.705, 15.901], [5.672, 9.439, 15.901], [1.334, 3.082, 15.901], [3.67, 4.816, 15.901], [6.006, 6.549, 15.901], [-4.337, 8.283, 15.901], [1.668, 0.193, 15.901], [4.004, 1.926, 15.901], [6.339, 3.66, 15.901], [8.675, 5.394, 15.901], [6.673, 0.77, 15.901], [9.008, 2.504, 15.901], [-1.334, 4.238, 15.901], [11.677, 1.348, 15.901], [-3.67, 9.824, 12.934], [-3.336, 6.934, 12.934], [-1.001, 8.668, 12.934], [1.334, 10.402, 12.934], [-0.667, 5.779, 12.934], [1.668, 7.512, 12.934], [4.004, 9.246, 12.934], [-0.334, 2.889, 12.934], [2.002, 4.623, 12.934], [4.337, 6.357, 12.934], [6.673, 8.09, 12.934], [0.0, 0.0, 12.934], [2.336, 1.734, 12.934], [4.671, 3.467, 12.934], [7.006, 5.201, 12.934], [5.004, 0.578, 12.934], [7.34, 2.312, 12.934], [9.676, 4.045, 12.934], [10.009, 1.156, 12.934], [-2.002, 10.016, 9.97], [-1.668, 7.127, 9.97], [0.667, 8.861, 9.97], [3.003, 10.594, 9.97], [1.001, 5.971, 9.97], [3.336, 7.705, 9.97], [5.672, 9.439, 9.97], [1.334, 3.082, 9.97], [3.67, 4.816, 9.97], [6.006, 6.549, 9.97], [-4.337, 8.283, 9.97], [1.668, 0.193, 9.97], [4.004, 1.926, 9.97], [6.339, 3.66, 9.97], [8.675, 5.394, 9.97], [6.673, 0.77, 9.97], [9.008, 2.504, 9.97], [-1.334, 4.238, 9.97], [11.677, 1.348, 9.97], [-3.67, 9.824, 7.0], [-3.336, 6.934, 7.0], [-1.001, 8.668, 7.0], [1.334, 10.402, 7.0], [-0.667, 5.779, 7.0], [1.668, 7.512, 7.0], [4.004, 9.246, 7.0], [-0.334, 2.889, 7.0], [2.002, 4.623, 7.0], [4.337, 6.357, 7.0], [6.673, 8.09, 7.0], [0.0, 0.0, 7.0], [2.336, 1.734, 7.0], [4.671, 3.467, 7.0], [7.006, 5.201, 7.0], [5.004, 0.578, 7.0], [7.34, 2.312, 7.0], [9.676, 4.045, 7.0], [10.009, 1.156, 7.0]]}, "structure_after_dft": {"cell_A": [[12.678, 0.0, 0.0], [-6.339, 10.98, 0.0], [0.0, 0.0, 32.242]], "symbols": ["W", "S", "S", "W", "S", "S", "W", "S", "S", "W", "S", "S", "W", "S", "S", "W", "S", "S", "W", "S", "S", "W", "S", "S", "W", "S", "S", "W", "S", "S", "W", "S", "S", "W", "S", "S", "W", "S", "S", "W", "S", "S", "W", "S", "S", "W", "S", "S", "Cd", "Cd", "Cd", "Cd", "Cd", "Cd", "Cd", "Cd", "Cd", "Cd", "Cd", "Cd", "Cd", "Cd", "Cd", "Cd", "Cd", "Cd", "Cd", "Cd", "Cd", "Cd", "Cd", "Cd", "Cd", "Cd", "Cd", "Cd", "Cd", "Cd", "Cd", "Cd", "Cd", "Cd", "Cd", "Cd", "Cd", "Cd", "Cd", "Cd", "Cd", "Cd", "Cd", "Cd", "Cd", "Cd", "Cd", "Cd", "Cd", "Cd", "Cd", "Cd", "Cd", "Cd", "Cd", "Cd", "Cd", "Cd", "Cd", "Cd", "Cd", "Cd", "Cd", "Cd", "Cd", "Cd", "Cd", "Cd", "Cd", "Cd", "Cd", "Cd", "Cd", "Cd", "Cd", "Cd", "Cd", "Cd", "Cd", "Cd", "Cd", "Cd", "Cd", "Cd", "Cd", "Cd", "Cd", "Cd", "Cd", "Cd", "Cd", "Cd", "Cd", "Cd", "Cd"], "positions_A": [[4.374, 7.093, 23.465], [4.373, 8.923, 25.03], [4.371, 8.926, 21.901], [2.788, 9.84, 23.467], [2.789, 11.67, 25.031], [2.79, 11.67, 21.898], [1.204, 12.584, 23.466], [1.206, 14.413, 25.03], [1.204, 14.413, 21.897], [-0.378, 15.329, 23.467], [-0.381, 17.159, 25.031], [-0.378, 17.157, 21.897], [7.543, 7.094, 23.467], [7.545, 8.924, 25.03], [7.54, 8.921, 21.897], [5.959, 9.838, 23.467], [5.959, 11.668, 25.031], [5.962, 11.666, 21.9], [4.375, 12.584, 23.466], [4.373, 14.413, 25.031], [4.374, 14.413, 21.898], [2.79, 15.329, 23.465], [2.789, 17.158, 25.03], [2.789, 17.164, 21.899], [10.713, 7.094, 23.467], [10.712, 8.925, 25.03], [10.718, 8.922, 21.898], [9.128, 9.839, 23.464], [9.128, 11.667, 25.03], [9.128, 11.673, 21.897], [7.544, 12.584, 23.467], [7.544, 14.414, 25.032], [7.542, 14.414, 21.897], [5.958, 15.326, 23.467], [5.96, 17.158, 25.03], [5.956, 17.154, 21.901], [13.884, 7.094, 23.465], [13.883, 8.922, 25.031], [13.883, 8.927, 21.897], [12.299, 9.838, 23.467], [12.298, 11.669, 25.031], [12.294, 11.666, 21.898], [10.713, 12.583, 23.467], [10.713, 14.414, 25.029], [10.716, 14.414, 21.902], [9.127, 15.33, 23.465], [9.128, 17.159, 25.029], [9.129, 17.158, 21.896], [-3.671, 9.823, 18.591], [-3.34, 6.93, 18.769], [-1.006, 8.668, 18.724], [1.334, 10.4, 18.648], [-0.663, 5.783, 18.827], [1.67, 7.516, 18.625], [4.007, 9.241, 18.819], [-0.333, 2.891, 18.644], [1.999, 4.623, 18.642], [4.338, 6.352, 18.643], [6.674, 8.094, 18.683], [-0.0, 0.007, 18.762], [2.34, 1.732, 18.692], [4.667, 3.468, 18.851], [7.005, 5.202, 18.65], [5.01, 0.577, 18.724], [7.337, 2.318, 18.67], [9.682, 4.045, 18.648], [10.003, 1.152, 18.698], [-2.002, 10.016, 15.812], [-1.668, 7.127, 15.812], [0.667, 8.861, 15.812], [3.003, 10.594, 15.812], [1.001, 5.971, 15.812], [3.336, 7.705, 15.812], [5.672, 9.439, 15.812], [1.334, 3.082, 15.812], [3.67, 4.816, 15.812], [6.006, 6.549, 15.812], [-4.337, 8.283, 15.812], [1.668, 0.193, 15.812], [4.004, 1.926, 15.812], [6.339, 3.66, 15.812], [8.675, 5.394, 15.812], [6.673, 0.77, 15.812], [9.008, 2.504, 15.812], [-1.334, 4.238, 15.812], [11.677, 1.348, 15.812], [-3.67, 9.824, 13.039], [-3.336, 6.934, 13.039], [-1.001, 8.668, 13.039], [1.334, 10.402, 13.039], [-0.667, 5.779, 13.039], [1.668, 7.512, 13.039], [4.004, 9.246, 13.039], [-0.334, 2.889, 13.039], [2.002, 4.623, 13.039], [4.337, 6.357, 13.039], [6.673, 8.09, 13.039], [0.0, 0.0, 13.039], [2.336, 1.734, 13.039], [4.671, 3.467, 13.039], [7.006, 5.201, 13.039], [5.004, 0.578, 13.039], [7.34, 2.312, 13.039], [9.676, 4.045, 13.039], [10.009, 1.156, 13.039], [-2.002, 10.016, 10.282], [-1.668, 7.127, 10.282], [0.667, 8.861, 10.282], [3.003, 10.594, 10.282], [1.001, 5.971, 10.282], [3.336, 7.705, 10.282], [5.672, 9.439, 10.282], [1.334, 3.082, 10.282], [3.67, 4.816, 10.282], [6.006, 6.549, 10.282], [-4.337, 8.283, 10.282], [1.668, 0.193, 10.282], [4.004, 1.926, 10.282], [6.339, 3.66, 10.282], [8.675, 5.394, 10.282], [6.673, 0.77, 10.282], [9.008, 2.504, 10.282], [-1.334, 4.238, 10.282], [11.677, 1.348, 10.282], [-3.67, 9.824, 7.442], [-3.336, 6.934, 7.442], [-1.001, 8.668, 7.442], [1.334, 10.402, 7.442], [-0.667, 5.779, 7.442], [1.668, 7.512, 7.442], [4.004, 9.246, 7.442], [-0.334, 2.889, 7.442], [2.002, 4.623, 7.442], [4.337, 6.357, 7.442], [6.673, 8.09, 7.442], [0.0, 0.0, 7.442], [2.336, 1.734, 7.442], [4.671, 3.467, 7.442], [7.006, 5.201, 7.442], [5.004, 0.578, 7.442], [7.34, 2.312, 7.442], [9.676, 4.045, 7.442], [10.009, 1.156, 7.442]]}}], "run_times": ["starting structure from the learned potential PET-MAD, 2 runs (124 to 143 atoms): 49 to 92 s each on 16 vCPUs (AMD EPYC, Intel Xeon).", "r²SCAN+rVV10 relaxation in our DFT code, 2 runs (124 to 143 atoms): 1,090 to 2,081 s each on 60 vCPUs (AMD EPYC).", "r²SCAN+rVV10 single point in our DFT code, 2 runs (124 to 143 atoms): 336 to 354 s each on 60 vCPUs (AMD EPYC).", "r²SCAN+rVV10 single points on the whole and its two parts in our DFT code, 2 runs (124 to 143 atoms): 417 to 790 s each on 60 vCPUs (AMD EPYC, Intel Xeon).", "single point in r²SCAN+rVV10, in our DFT code, 2 runs (76 to 95 atoms): 114 to 291 s each on 16 vCPUs (AMD EPYC, Intel Xeon)."]}